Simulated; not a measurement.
{"formula": "Ga1.875Y0.125O3", "space_group": "C2/m", "property": "random alloy", "of": {"alloy": "(Ga1-xYx)2O3", "x": 0.062}, "method": {"name": "r²SCAN on a special quasirandom cell of 120 atoms, at 0 K and without the entropy of mixing; the gap is HSE06's without spin–orbit coupling, self-consistent on one k-point, plus what a dense mesh adds in the end members, and with degenerate band edges averaged", "program": "The DFT code, and icet 4.0 for the arrangement"}, "notes": ["In our tests two codes' mixing energies differed by up to 1.3 meV per atom, which here would be 0.06 eV in the interaction parameter.", "The cell holds only 3 Y atoms, so it is a rough stand-in for a random alloy.", "The distances are means over each shared site's 4 or 6 nearest atoms.", "Y could take 2 kinds of site, and which it prefers wasn't sought.", "Our list of phases has no other structure of this formula, so none was compared.", "Coordinates of k are in the reciprocal axes of the conventional cell."], "values": {"band_gap_eV": 4.15, "band_gap_with_spin_orbit_eV": 4.15, "gap_type": "indirect", "valence_top_at": "near k = (1, 0.1, −0.5)", "conduction_bottom_at": "Γ", "least_direct_gap_eV": 4.32, "bowing_at_this_x_eV": null, "end_members_gaps_in_this_structure_eV": {"Ga2O3": 4.18}, "mixing_energy_meV_per_atom": 31.2, "interaction_parameter_eV_per_shared_site": 1.331, "formation_energy_eV_per_atom": -2.164, "density_g_per_cm3": 5.85, "volume_Å3_per_atom": 10.78, "volume_above_vegards_law_percent": 0.8, "mean_nearest_neighbour_distances_Å": {"Ga–O": 1.94, "Y–O": 2.16}}, "structure": {"cell": {"a": 12.278, "b": 3.066, "c": 5.908, "beta": 104.21}, "sites": [[{"Ga": 0.938, "Y": 0.062}, "4i", 0.0933, 0, 0.2962], [{"Ga": 0.938, "Y": 0.062}, "4i", 0.3416, 0, 0.1853], ["O", "4i", 0.1664, 0, 0.6117], ["O", "4i", 0.173, 0, 0.0608], ["O", "4i", 0.4955, 0, 0.7542]], "relaxed_in": "r²SCAN", "starting_structure": "one between the relaxed Ga2O3 and Y2O3, both begun in the structure of Ga2O3, which is a measured one from the Crystallography Open Database"}, "ground_state": {"method": "r²SCAN", "program": "dft", "energy_above_hull_meV_per_atom": 45}, "notes_on_the_results": {"notes": ["The bowing has no value, since the end members' structures differ too much. Taken as they stand, the gaps would give 2.84 eV.", "That figure is of the gap from near k = (1, 0.1, −0.5) to Γ, which is 4.18 eV in Ga2O3 and 6.36 in Y2O3.", "In the form that it relaxes to, Y2O3 has a gap of 5.75 eV.", "Y2O3 relaxes far from this structure, into space group P-3m1, and the mixing energy and Vegard's law are taken from that form.", "Among measured and predicted phases the hull is of Ga2O3 (C2/m) and Y3Ga5O12 (Ia-3d), and lies 14 meV per atom below those end members.", "The structure is the supercell's average, in Ga2O3's symmetry, and the atoms lie up to 0.37 Å from its sites. A learned potential took the relaxation's first steps, and DFT finished it.", "The formation energy is relative to α-Ga, hcp Y (ferromagnetic in r²SCAN, unlike the real metal; the moments lower it by about 40 meV per atom) and O₂ molecules."], "on_the_method": {"known_error": "In our tests on crystals other than halides to which it gave 4 to 6 eV, HSE06 missed 14 measured band gaps by 0.4 eV on average, nearly always too narrow, and 28 edges of absorption by as much, either way."}}, "run_times": {"this_property": ["r²SCAN single point, 8 runs: from 5 s (5 atoms, 700 k-points) to 21 s (10 atoms, 96 k-points, spin-polarised) on 4 vCPUs, summing to 82 s.", "r²SCAN relaxation, 5 runs (10 atoms): from 6 s (48 k-points, 2 steps) to 25 s (96 k-points, 6 steps) on 4 vCPUs, summing to 68 s.", "r²SCAN relaxation (120 atoms, 2×2×2 k-mesh, 4 steps): 69 s on 16 vCPUs (AMD EPYC).", "r²SCAN single point with band energies, 7 runs: from 5 s (5 atoms, 196 k-points, bands at 16 k-points) to 35 s (10 atoms, 96 k-points, bands at 179 k-points) on 4 vCPUs, summing to 88 s.", "r²SCAN single point with band energies (120 atoms, 1 k-point, bands at 6 k-points): 41 s on 16 vCPUs (AMD EPYC).", "The learned potential PET-MAD, first guess at the structure, which DFT may not use (10 atoms): 17 s on 4 vCPUs (AMD EPYC).", "The learned potential PET-MAD, relaxations of the shaken end members, with the choice of their supercell (120 atoms): 60 s on 4 vCPUs (AMD EPYC).", "HSE06 single point with band energies, 4 runs (10 atoms, bands at 5 k-points): from 10 s (45 k-points) to 24 s (12 k-points) on 16 vCPUs (AMD EPYC), summing to 64 s.", "icet and the learned potential PET-MAD, search for a special quasirandom structure, and its relaxation to start DFT from (120 atoms): 94 s on 4 vCPUs (AMD EPYC).", "r²SCAN+SOC single point with band energies, 2 runs (10 atoms, 12 k-points, bands at 5 k-points): 8 to 12 s each on 4 vCPUs (AMD EPYC).", "HSE06 single point with unfolded bands (120 atoms, 1 k-point, bands at 4 k-points): 36 min on 16 vCPUs (AMD EPYC).", "Together these used 11 vCPU-hours.", "Its runs, timed or not, include those on its pure end members."]}}